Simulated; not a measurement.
{"material": "Si₀.₅Ge₀.₅/Si₀.₉₀₆₂₅Sn₀.₀₉₃₇₅ on Si₀.₅Ge₀.₅(001)", "family": "junctions of silicon, germanium and tin", "design": {"substrate": "Si0.5Ge0.5", "face": "001", "first": "Si0.5Ge0.5", "second": "Si0.90625Sn0.09375"}, "junction": "Si₀.₅Ge₀.₅/Si₀.₉₀₆₂₅Sn₀.₀₉₃₇₅ on Si₀.₅Ge₀.₅(001)", "substrate": "Si0.5Ge0.5", "face": "001", "method": "VASP. Each layer is strained to the substrate's lattice and relaxed in r²SCAN+rVV10. Its band edges are HSE06's, plus the shift that spin–orbit coupling gives the valence edge in r²SCAN. A superlattice of the two, relaxed in r²SCAN, lines them up. An alloy's conduction edge is the centre of its lowest unfolded valley. Its valence edge comes from the centre of its cell's three top levels, split again by the standard three-band formula, with its parents' calculated splitting under this strain and the cell's own strength of spin–orbit coupling.", "check_against_measurements": {"summary": "Against 19 measured junctions on (001), the barrier for holes missed by 0.10 eV on average, which passed narrowly. Most were measured by only one laboratory each, 17 have pure silicon as one side, and only three differ in tin, by up to 10%. The four barriers for electrons all join silicon to alloys with at most 35% germanium, so those in germanium-rich or tin alloys are unchecked, as are junctions of germanium with its tin alloys, the (110) face and the gaps.", "properties": {"barrier for holes": {"bar": "met", "least_change_taken_as_resolved": "0.2 eV"}, "barrier for electrons": {"bar": "missed, with only four measured junctions against the six needed, though those were 0.05 eV off on average", "least_change_taken_as_resolved": "0.2 eV"}}}, "limits": "The atoms are at rest and the interfaces abrupt. Each layer is taken as coherent and uniform, whether or not it could be grown so. This method's gaps are mostly too small, by up to about 0.3 eV in cubic III–V compounds, 0.5 in cubic II–VI ones and 0.9 in ZnO, so it can close a narrow gap that is really open. Against the centre of the top levels in cells of 256 atoms, in r²SCAN without spin–orbit coupling, an alloy's valence edge was mostly within 0.04 eV, but up to 0.12 too low in alloys of very unlike anions, whose highest, partly localised level lay up to 0.18 above it. The small cell also mixes the valleys, so the conduction edge can lie 0.3 eV above the cell's lowest level, and is then uncertain by about 0.1.", "definition": "A barrier is the step in energy that a carrier meets in passing from the first layer into the second, as the mean of the superlattice's two interfaces. For electrons it is the second layer's conduction edge less the first's, and for holes the first layer's valence edge less the second's.", "barriers_eV": {"HSE06": {"electrons": -0.25, "holes": 0.117}, "HSE06 with spin–orbit coupling": {"electrons": -0.25, "holes": 0.121}}, "alignment_as_calculated": "of type II, with electrons in the second layer and holes in the first, whose edges lie 0.72 eV apart, though its smaller barrier is near enough to zero for the method's error to change the type", "first_layer": {"material": "Si0.5Ge0.5", "cell": "one special quasirandom structure of 32 atoms", "unstrained_a_by_Vegards_law_A": 5.541, "mean_strain_in_plane_percent": 0.0, "strain_along_growth_axis_percent": -0.26, "mean_tensile_stress_in_plane_GPa": 0.2, "mean_bond_lengths_A": {"Ge–Ge": 2.439, "Si–Ge": 2.396, "Si–Si": 2.359}, "band_gap_eV": {"HSE06": 1.027, "HSE06 with spin–orbit coupling": 0.968}, "HSE06_valleys_above_conduction_edge_eV": {"Δ": [0.06, 0.06, 0.0], "X": [0.2, 0.2, 0.13], "L": [0.46, 0.46, 0.46, 0.46], "Γ": [1.49]}, "splitting_of_top_two_valence_bands_from_its_parents_under_this_strain_eV": 0.0, "small_cells_own_highest_level_above_the_valence_edge_eV": 0.003, "structure_before_relaxing": {"cell_A": [[7.836, 0.0, 0.0], [0.0, 7.836, 0.0], [0.0, 0.0, 11.082]], "symbols": ["Ge", "Si", "Ge", "Ge", "Ge", "Ge", "Si", "Ge", "Si", "Si", "Si", "Ge", "Si", "Ge", "Ge", "Ge", "Ge", "Si", "Si", "Si", "Ge", "Ge", "Ge", "Si", "Si", "Si", "Ge", "Si", "Si", "Ge", "Si", "Si"], "positions_A": [[0.0, 0.0, 0.693], [1.959, 0.0, 2.078], [1.959, 1.959, 3.463], [0.0, 1.959, 4.848], [0.0, 0.0, 6.234], [1.959, 0.0, 7.619], [1.959, 1.959, 9.004], [0.0, 1.959, 10.389], [0.0, 3.918, 0.693], [1.959, 3.918, 2.078], [1.959, 5.877, 3.463], [0.0, 5.877, 4.848], [0.0, 3.918, 6.234], [1.959, 3.918, 7.619], [1.959, 5.877, 9.004], [0.0, 5.877, 10.389], [3.918, 0.0, 0.693], [5.877, 0.0, 2.078], [5.877, 1.959, 3.463], [3.918, 1.959, 4.848], [3.918, 0.0, 6.234], [5.877, 0.0, 7.619], [5.877, 1.959, 9.004], [3.918, 1.959, 10.389], [3.918, 3.918, 0.693], [5.877, 3.918, 2.078], [5.877, 5.877, 3.463], [3.918, 5.877, 4.848], [3.918, 3.918, 6.234], [5.877, 3.918, 7.619], [5.877, 5.877, 9.004], [3.918, 5.877, 10.389]]}, "structure_after_relaxing": {"cell_A": [[7.836, 0.0, 0.0], [0.0, 7.836, 0.0], [0.0, 0.0, 11.053]], "symbols": ["Ge", "Si", "Ge", "Ge", "Ge", "Ge", "Si", "Ge", "Si", "Si", "Si", "Ge", "Si", "Ge", "Ge", "Ge", "Ge", "Si", "Si", "Si", "Ge", "Ge", "Ge", "Si", "Si", "Si", "Ge", "Si", "Si", "Ge", "Si", "Si"], "positions_A": [[0.0, -0.0, 0.748], [1.976, -0.028, 2.099], [1.989, 1.974, 3.428], [-0.031, 1.99, 4.814], [-0.0, 0.0, 6.221], [1.977, 0.031, 7.628], [1.989, 1.977, 9.006], [0.031, 1.989, 10.385], [0.0, 3.918, 0.743], [1.973, 3.946, 2.046], [1.99, 5.862, 3.428], [0.031, 5.846, 4.814], [-0.0, 3.918, 6.218], [1.974, 3.888, 7.569], [1.989, 5.86, 9.006], [-0.031, 5.847, 10.385], [3.918, 0.0, 0.689], [5.86, 0.028, 2.099], [5.847, 1.974, 3.428], [3.946, 1.989, 4.813], [3.918, -0.0, 6.162], [5.859, -0.031, 7.628], [5.848, 1.976, 9.006], [3.89, 1.989, 10.383], [3.918, 3.918, 0.689], [5.863, 3.89, 2.046], [5.847, 5.862, 3.428], [3.89, 5.847, 4.813], [3.918, 3.918, 6.164], [5.862, 3.948, 7.569], [5.847, 5.859, 9.006], [3.946, 5.847, 10.383]]}}, "second_layer": {"material": "Si0.90625Sn0.09375", "cell": "one special quasirandom structure of 32 atoms", "unstrained_a_by_Vegards_law_A": 5.535, "mean_strain_in_plane_percent": 0.11, "strain_along_growth_axis_percent": -0.18, "mean_tensile_stress_in_plane_GPa": 0.3, "mean_bond_lengths_A": {"Si–Si": 2.37, "Si–Sn": 2.527, "Sn–Sn": 2.691}, "band_gap_eV": {"HSE06": 0.894, "HSE06 with spin–orbit coupling": 0.839}, "HSE06_valleys_above_conduction_edge_eV": {"Δ": [0.1, 0.09, 0.0], "X": [0.18, 0.2, 0.09], "L": [0.87, 0.9, 0.9, 0.9], "Γ": [1.92]}, "splitting_of_top_two_valence_bands_from_its_parents_under_this_strain_eV": 0.009, "small_cells_own_highest_level_above_the_valence_edge_eV": 0.064, "structure_before_relaxing": {"cell_A": [[7.836, 0.0, 0.0], [0.0, 7.836, 0.0], [0.0, 0.0, 11.059]], "symbols": ["Si", "Si", "Si", "Si", "Si", "Si", "Si", "Si", "Si", "Si", "Si", "Si", "Si", "Si", "Si", "Si", "Si", "Si", "Si", "Si", "Si", "Si", "Sn", "Si", "Si", "Si", "Si", "Si", "Si", "Sn", "Si", "Sn"], "positions_A": [[0.0, 0.0, 0.691], [1.959, 0.0, 2.074], [1.959, 1.959, 3.456], [0.0, 1.959, 4.838], [0.0, 0.0, 6.221], [1.959, 0.0, 7.603], [1.959, 1.959, 8.985], [0.0, 1.959, 10.368], [0.0, 3.918, 0.691], [1.959, 3.918, 2.074], [1.959, 5.877, 3.456], [0.0, 5.877, 4.838], [0.0, 3.918, 6.221], [1.959, 3.918, 7.603], [1.959, 5.877, 8.985], [0.0, 5.877, 10.368], [3.918, 0.0, 0.691], [5.877, 0.0, 2.074], [5.877, 1.959, 3.456], [3.918, 1.959, 4.838], [3.918, 0.0, 6.221], [5.877, 0.0, 7.603], [5.877, 1.959, 8.985], [3.918, 1.959, 10.368], [3.918, 3.918, 0.691], [5.877, 3.918, 2.074], [5.877, 5.877, 3.456], [3.918, 5.877, 4.838], [3.918, 3.918, 6.221], [5.877, 3.918, 7.603], [5.877, 5.877, 8.985], [3.918, 5.877, 10.368]]}, "structure_after_relaxing": {"cell_A": [[7.836, 0.0, 0.0], [0.0, 7.836, 0.0], [0.0, 0.0, 11.05]], "symbols": ["Si", "Si", "Si", "Si", "Si", "Si", "Si", "Si", "Si", "Si", "Si", "Si", "Si", "Si", "Si", "Si", "Si", "Si", "Si", "Si", "Si", "Si", "Sn", "Si", "Si", "Si", "Si", "Si", "Si", "Sn", "Si", "Sn"], "positions_A": [[0.042, -0.009, 0.742], [1.942, -0.004, 2.128], [1.94, 1.938, 3.451], [0.02, 1.937, 4.801], [0.024, 0.001, 6.16], [1.94, 0.014, 7.571], [1.951, 1.955, 8.986], [0.132, 1.951, 10.485], [0.022, 3.94, 0.719], [1.941, 3.921, 2.128], [1.957, 5.895, 3.432], [0.036, 5.89, 4.782], [0.133, 3.908, 6.063], [1.935, 3.898, 7.564], [1.849, 5.875, 8.872], [0.033, 5.903, 10.377], [3.883, 0.091, 0.843], [5.897, 0.019, 2.103], [5.896, 1.959, 3.479], [3.896, 1.937, 4.806], [3.898, -0.023, 6.188], [5.9, -0.077, 7.469], [5.867, 1.852, 9.093], [3.772, 1.947, 10.497], [3.897, 3.832, 0.819], [5.895, 3.898, 2.101], [5.876, 5.875, 3.452], [3.879, 5.888, 4.784], [3.779, 3.926, 6.093], [5.892, 4.001, 7.472], [6.007, 6.001, 8.969], [3.904, 5.896, 10.374]]}}, "superlattice_before_relaxing": {"cell_A": [[7.836, 0.0, 0.0], [0.0, 7.836, 0.0], [0.0, 0.0, 33.154]], "symbols": ["Ge", "Si", "Ge", "Ge", "Ge", "Ge", "Si", "Ge", "Si", "Si", "Si", "Ge", "Si", "Ge", "Ge", "Ge", "Ge", "Si", "Si", "Si", "Ge", "Ge", "Ge", "Si", "Si", "Si", "Ge", "Si", "Si", "Ge", "Si", "Si", "Ge", "Si", "Ge", "Ge", "Si", "Si", "Si", "Ge", "Ge", "Si", "Si", "Si", "Si", "Si", "Ge", "Si", "Si", "Si", "Si", "Si", "Si", "Si", "Si", "Si", "Si", "Si", "Si", "Si", "Si", "Si", "Si", "Si", "Si", "Si", "Si", "Si", "Si", "Si", "Sn", "Si", "Si", "Si", "Si", "Si", "Si", "Sn", "Si", "Sn", "Si", "Si", "Si", "Si", "Si", "Si", "Si", "Si", "Si", "Si", "Si", "Si", "Si", "Si", "Si", "Si"], "positions_A": [[0.0, 7.836, 0.748], [1.976, 7.808, 2.099], [1.989, 1.974, 3.428], [7.806, 1.99, 4.814], [7.836, 0.0, 6.221], [1.977, 0.031, 7.628], [1.989, 1.977, 9.006], [0.031, 1.989, 10.385], [0.0, 3.918, 0.743], [1.973, 3.946, 2.046], [1.99, 5.862, 3.428], [0.031, 5.846, 4.814], [0.0, 3.918, 6.218], [1.974, 3.888, 7.569], [1.989, 5.86, 9.006], [7.805, 5.847, 10.385], [3.918, 0.0, 0.689], [5.86, 0.028, 2.099], [5.847, 1.974, 3.428], [3.946, 1.989, 4.813], [3.918, 0.0, 6.162], [5.859, 7.806, 7.628], [5.848, 1.976, 9.006], [3.89, 1.989, 10.383], [3.918, 3.918, 0.689], [5.863, 3.89, 2.046], [5.847, 5.862, 3.428], [3.89, 5.847, 4.813], [3.918, 3.918, 6.164], [5.862, 3.948, 7.569], [5.847, 5.859, 9.006], [3.946, 5.847, 10.383], [0.0, 7.836, 11.801], [1.976, 7.808, 13.152], [1.989, 1.974, 14.48], [7.806, 1.99, 15.867], [0.0, 3.918, 11.795], [1.973, 3.946, 13.099], [1.99, 5.862, 14.481], [0.031, 5.846, 15.867], [3.918, 0.0, 11.742], [5.86, 0.028, 13.152], [5.847, 1.974, 14.481], [3.946, 1.989, 15.866], [3.918, 3.918, 11.742], [5.863, 3.89, 13.099], [5.847, 5.862, 14.48], [3.89, 5.847, 15.866], [0.042, 7.827, 17.321], [1.942, 7.833, 18.707], [1.94, 1.938, 20.03], [0.02, 1.937, 21.38], [0.024, 0.001, 22.739], [1.94, 0.014, 24.15], [1.951, 1.955, 25.566], [0.132, 1.951, 27.064], [0.022, 3.94, 17.298], [1.941, 3.921, 18.707], [1.957, 5.895, 20.011], [0.036, 5.89, 21.361], [0.133, 3.908, 22.642], [1.935, 3.898, 24.143], [1.849, 5.875, 25.451], [0.033, 5.903, 26.956], [3.883, 0.091, 17.423], [5.897, 0.019, 18.683], [5.896, 1.959, 20.058], [3.896, 1.937, 21.385], [3.898, 7.813, 22.767], [5.9, 7.759, 24.048], [5.867, 1.852, 25.672], [3.772, 1.947, 27.076], [3.897, 3.832, 17.398], [5.895, 3.898, 18.68], [5.876, 5.875, 20.032], [3.879, 5.888, 21.363], [3.779, 3.926, 22.672], [5.892, 4.001, 24.051], [6.007, 6.001, 25.548], [3.904, 5.896, 26.953], [0.042, 7.827, 28.371], [1.942, 7.833, 29.757], [1.94, 1.938, 31.08], [0.02, 1.937, 32.43], [0.022, 3.94, 28.348], [1.941, 3.921, 29.757], [1.957, 5.895, 31.061], [0.036, 5.89, 32.411], [3.883, 0.091, 28.473], [5.897, 0.019, 29.733], [5.896, 1.959, 31.108], [3.896, 1.937, 32.435], [3.897, 3.832, 28.448], [5.895, 3.898, 29.73], [5.876, 5.875, 31.082], [3.879, 5.888, 32.413]]}, "superlattice_after_relaxing": {"cell_A": [[7.836, 0.0, 0.0], [0.0, 7.836, 0.0], [0.0, 0.0, 33.154]], "symbols": ["Ge", "Si", "Ge", "Ge", "Ge", "Ge", "Si", "Ge", "Si", "Si", "Si", "Ge", "Si", "Ge", "Ge", "Ge", "Ge", "Si", "Si", "Si", "Ge", "Ge", "Ge", "Si", "Si", "Si", "Ge", "Si", "Si", "Ge", "Si", "Si", "Ge", "Si", "Ge", "Ge", "Si", "Si", "Si", "Ge", "Ge", "Si", "Si", "Si", "Si", "Si", "Ge", "Si", "Si", "Si", "Si", "Si", "Si", "Si", "Si", "Si", "Si", "Si", "Si", "Si", "Si", "Si", "Si", "Si", "Si", "Si", "Si", "Si", "Si", "Si", "Sn", "Si", "Si", "Si", "Si", "Si", "Si", "Sn", "Si", "Sn", "Si", "Si", "Si", "Si", "Si", "Si", "Si", "Si", "Si", "Si", "Si", "Si", "Si", "Si", "Si", "Si"], "positions_A": [[-0.009, 7.831, 0.688], [1.971, 7.813, 2.054], [1.984, 1.977, 3.395], [7.805, 1.991, 4.799], [7.837, 0.001, 6.217], [1.977, 0.032, 7.636], [1.99, 1.978, 9.025], [0.033, 1.991, 10.416], [-0.012, 3.928, 0.683], [1.97, 3.947, 1.997], [1.989, 5.864, 3.391], [0.035, 5.847, 4.798], [0.001, 3.919, 6.211], [1.974, 3.886, 7.574], [1.989, 5.859, 9.023], [7.806, 5.843, 10.415], [3.925, 0.007, 0.65], [5.864, 0.025, 2.069], [5.849, 1.976, 3.399], [3.944, 1.99, 4.789], [3.916, 0.002, 6.155], [5.858, 7.805, 7.635], [5.847, 1.977, 9.025], [3.888, 1.99, 10.413], [3.929, 3.919, 0.645], [5.864, 3.898, 2.017], [5.846, 5.865, 3.41], [3.885, 5.849, 4.795], [3.916, 3.918, 6.154], [5.861, 3.949, 7.572], [5.845, 5.857, 9.025], [3.945, 5.843, 10.412], [0.002, 7.835, 11.837], [1.977, 7.803, 13.2], [1.991, 1.964, 14.544], [7.801, 1.965, 15.935], [0.003, 3.917, 11.84], [1.974, 3.946, 13.162], [1.99, 5.866, 14.553], [0.018, 5.864, 15.941], [3.916, -0.002, 11.778], [5.86, 0.027, 13.192], [5.846, 1.969, 14.534], [3.952, 1.965, 15.939], [3.915, 3.917, 11.786], [5.862, 3.886, 13.147], [5.847, 5.862, 14.528], [3.904, 5.864, 15.939], [-0.016, 7.836, 17.315], [1.973, 7.843, 18.591], [1.978, 1.922, 19.974], [0.027, 1.929, 21.311], [0.031, 0.006, 22.706], [1.936, 0.017, 24.137], [1.95, 1.953, 25.56], [0.14, 1.947, 27.068], [-0.006, 3.911, 17.344], [1.973, 3.903, 18.652], [1.966, 5.904, 19.937], [0.055, 5.893, 21.327], [0.142, 3.898, 22.602], [1.93, 3.893, 24.129], [1.846, 5.877, 25.437], [0.039, 5.911, 26.953], [3.937, -0.004, 17.268], [5.865, -0.013, 18.671], [5.861, 1.952, 20.022], [3.894, 1.93, 21.379], [3.894, 7.81, 22.76], [5.906, 7.76, 24.031], [5.867, 1.849, 25.673], [3.763, 1.94, 27.084], [3.926, 3.915, 17.298], [5.866, 3.922, 18.681], [5.87, 5.874, 20.045], [3.862, 5.892, 21.345], [3.773, 3.927, 22.659], [5.899, 3.998, 24.033], [6.01, 6.005, 25.54], [3.9, 5.904, 26.952], [0.058, 7.826, 28.391], [1.933, 7.83, 29.836], [1.926, 1.982, 31.125], [-0.002, 1.991, 32.487], [0.027, 3.945, 28.338], [1.933, 3.935, 29.766], [1.952, 5.862, 31.145], [-0.024, 5.851, 32.454], [3.864, 0.091, 28.504], [5.902, 0.027, 29.732], [5.911, 1.972, 31.104], [3.92, 1.992, 32.421], [3.891, 3.834, 28.448], [5.901, 3.899, 29.711], [5.88, 5.872, 31.056], [3.939, 5.852, 32.435]]}, "run_times": ["r²SCAN+rVV10 relaxation of a strained layer in VASP, 2 runs (32 atoms): 937 to 1,490 s each on 16 vCPUs (AMD EPYC).", "r²SCAN and HSE06 levels of a strained layer in VASP, 2 runs (32 atoms): 703 to 923 s each on 16 vCPUs (AMD EPYC, Intel Xeon).", "r²SCAN levels of a strained layer, without and with spin–orbit coupling, in VASP, 2 runs (32 atoms): 215 to 814 s each on 16 vCPUs (AMD EPYC).", "r²SCAN relaxation of the superlattice in VASP (96 atoms): 1,645 s on 60 vCPUs (AMD EPYC)."]}